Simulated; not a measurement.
{"title": "On LaF₃(0001), SOCl₂ hands one Cl to one La atom, and leaves with one of the surface's halogen atoms", "sort": "barrier of a ligand exchange", "process": "A model of a step in thermal atomic layer etching. Materials and reagents are varied systematically, so this pair needn't be a known or workable etch.", "equation": "F* + SOCl₂ → Cl* + SOFCl", "notation": "A star marks what is bound to the surface. Each gas is the one written molecule, though some would condense or form dimers, as those of Al and Ga do strongly.", "surface": "LaF₃(0001). The reacting atom is one of the top La atoms, chosen for its low coordination. It starts with 9 F as neighbours, of which no F is terminal. Only paths that hand the ligand to that atom were searched.", "series": [{"series": "On fluorides and fluorinated surfaces, SOCl₂ hands one Cl to a metal atom, and leaves with one of the surface's halogen atoms", "what_changes": "the surface", "here": "LaF₃(0001)"}, {"series": "On LaF₃(0001), a reagent hands one Cl to one La atom, and leaves with one of the surface's halogen atoms", "what_changes": "the reagent", "here": "SOCl₂"}], "method": {"slab": "The slab was cut from the crystal, at r²SCAN+rVV10's lattice, as a stoichiometric and nonpolar one whose ending the learned potential PET-MAD chose. Both its sides were relaxed in r²SCAN+rVV10 before its lowest atoms were held. For this record DFT relaxed all but the 24 held atoms of the slab's 108 (La₂₇F₈₁), in a periodic cell of 12.39 by 12.39 Å at 60° (1.33 nm²) that is 27.5 Å high.", "dft": "Plane-wave PAW DFT, with a cutoff of 570 eV (around which the plane waves fade out), the Γ point alone, Gaussian smearing of 0.02 eV and a dipole correction. Each gas is one molecule in a box, at the same cutoff. Structures were converged on r²SCAN+rVV10's own forces, to 0.03 eV/Å unless a doubt says otherwise, by our optimiser, in which a learned potential only chooses the next point. Each energy is then a single point with a search for lower electronic states, magnetic ones included. The values in HSE06-D3(BJ), rev-vdW-DF2, RPBE and ωB97M-V are such single points on r²SCAN+rVV10's structures, and not those methods' own minima or saddles. RPBE has no dispersion term, so can put a state that dispersion binds, as it does a large adsorbed molecule, far too high.", "search": "Paths were searched with the potential PET-MAD (PET-MAD-S 1.6, learned from r²SCAN without spin), with D3(BJ) added. From 32 choices of reacting atoms it relaxed 219 poses with the bonds half made, tried to climb from 43 of them to saddles, and drove the bonds from 20 other starts, and found 36 paths, repeats included. The choices were of these sorts: S goes to a bridging F of the same La atom; S goes to a bridging F that isn't bonded to that La atom. 3 of the lowest paths were then tried in DFT. The record gives one that runs downhill from the gas if there is one, and otherwise the lowest, preferring those without side reactions. Each saddle has a negative curvature in DFT, and was followed down on both sides. A lower path, or another reaction altogether, may exist. Any barrier between the gas and the path's start wasn't searched for in DFT. Where a path's products lie above its saddle, it was ranked mostly by their energy in the potential. The potential also searched for deeper bound states, from about 30 starts in which the ligand had already passed. By the potential, none was deep enough for its rise to the products to exceed the path's largest.", "zero_point_terms": "They are harmonic, from the vibrations of 7 atoms at and around the reacting bonds, with all the others held.", "warnings": "The optimiser's points go through the program's interface for dynamics, which can warn of a trajectory's energy whenever the search jumps to an unrelated structure. A real change of electronic state at a given structure shows against its single point, and is then listed as a doubt."}, "known_errors": ["This sort missed our check against the temperatures at which chlorosilanes begin to exchange Cl for F on fluoride powders, which tests only an order. Over 14 cases, the path's highest point over the free reagent in r²SCAN+rVV10 put 16 of 22 like pairs (73%) in the measured order, where the mark was 75% and chance gives 50%. No other reagent or sort of surface was tested. Si(CH₃)₄, which doesn't react, lay above SiCl₄ on 5 of the 5 fluorides that have both values, where the mark was 5 of 6. No single step's measured barrier was found.", "A search with twice the effort and another seed led DFT to a highest saddle or a product over 0.1 eV lower in 8 of 28 repeated cases (by up to 1.19 eV), and to another sort of outcome in 3. On bare oxides alone, it found a lower one in 4 of 7. A finer k-mesh changed 14 cases' energies by 0.003 eV on average (0.4% of their mean size), and by at most 0.01.", "Molecules and crystals passed our check of the changes between like cases, against measured or tabulated enthalpies, which include the vibrations that these energies lack. r²SCAN+rVV10's mean errors, with their shares of the enthalpies' mean size, were 0.17 eV (5%) for 19 sublimations of halides, 0.10 eV (9%) for 13 gaseous dimers and adducts, 0.31 eV (33%) for 9 gas reactions that each exchange two to four F for Cl (half of it from InF₃ alone) and 0.33 eV (35%) for 4 reactions that form gaseous acetylacetonates. In the first two groups its values mostly lie above the enthalpies. On r²SCAN+rVV10's structures the four shares were 4, 8, 50 and 52% in HSE06-D3(BJ); 11, 10, 39 and 46% in rev-vdW-DF2; 43, 42, 41 and 53% in RPBE; 4, 5, 35 and 24% in ωB97M-V.", "Energies are electronic ones, extrapolated to no smearing, with no zero-point, thermal or entropy terms and no spin–orbit coupling. They hold for this slab and coverage, and the slab's size wasn't varied for this case."], "doubts": ["Some of these results are doubtful; see the notes after them."], "reacting_bonds": {"site_and_mechanism": "S goes to a bridging F of the same La atom", "bonds_to_form": ["Cl112–La27", "S109–F98"], "bonds_to_break": ["S109–Cl112"], "bonds_free_to_break_or_stay": ["F98–La7", "F98–La27"]}, "outcome": "One saddle was found on the path.", "values": [{"quantity": "barrier", "definition": "The energy of the saddle less that of the path's start.", "eV": {"r²SCAN+rVV10": 1.64, "HSE06-D3(BJ)": 1.74, "rev-vdW-DF2": 1.54, "RPBE": 1.59, "ωB97M-V": 1.73}, "agreement": "The slab's 4 methods with dispersion span 0.20 eV, or 12% of r²SCAN+rVV10's value.", "zero_point_term_to_add_eV": {"r²SCAN+rVV10": -0.02}}, {"quantity": "saddle's energy from the gas", "definition": "The energy of the saddle less that of the reactants apart. It's negative where the saddle lies below the gas's level.", "eV": {"r²SCAN+rVV10": 0.88, "HSE06-D3(BJ)": 0.95, "rev-vdW-DF2": 0.93, "RPBE": 1.72, "ωB97M-V": 0.93}, "agreement": "The slab's 4 methods with dispersion agree on the sign, and span 0.07 eV, or 8% of r²SCAN+rVV10's value. RPBE, without dispersion, has the same sign as r²SCAN+rVV10.", "zero_point_term_to_add_eV": {"r²SCAN+rVV10": 0.01}}, {"quantity": "reverse barrier", "definition": "The energy of the saddle less that of the path's end.", "eV": {"r²SCAN+rVV10": 1.58, "HSE06-D3(BJ)": 1.8, "rev-vdW-DF2": 1.4, "RPBE": 1.42, "ωB97M-V": 1.86}, "agreement": "The slab's 4 methods with dispersion span 0.46 eV, or 29% of r²SCAN+rVV10's value.", "zero_point_term_to_add_eV": {"r²SCAN+rVV10": -0.04}}, {"quantity": "largest rise", "definition": "Each method's own largest rise from one state to a later one, between the reactants and the products, among the states that it calculated. In r²SCAN+rVV10 it's from the path's start to the saddle.", "eV": {"r²SCAN+rVV10": 1.64, "HSE06-D3(BJ)": 1.74, "rev-vdW-DF2": 1.54, "RPBE": 1.72, "ωB97M-V": 1.73}, "agreement": "The slab's 4 methods with dispersion span 0.20 eV, or 12% of r²SCAN+rVV10's value.", "zero_point_term_to_add_eV": {"r²SCAN+rVV10": -0.02}}, {"quantity": "adsorption energy", "definition": "The energy of the path's start less that of the reactants apart. It's negative where the gas binds, before it reacts. Only places near the reacting sites were searched.", "eV": {"r²SCAN+rVV10": -0.76, "HSE06-D3(BJ)": -0.78, "rev-vdW-DF2": -0.61, "RPBE": 0.14, "ωB97M-V": -0.8}, "agreement": "The slab's 4 methods with dispersion agree on the sign, and span 0.19 eV, or 25% of r²SCAN+rVV10's value. RPBE, without dispersion, has the opposite sign to r²SCAN+rVV10.", "zero_point_term_to_add_eV": {"r²SCAN+rVV10": 0.03}}, {"quantity": "reaction energy", "definition": "The energy of the products apart less that of the reactants apart. It's negative where the step releases energy. The surface after was relaxed from this path's end, and may not be in its lowest form.", "eV": {"r²SCAN+rVV10": -0.21, "HSE06-D3(BJ)": -0.32, "rev-vdW-DF2": -0.09, "RPBE": 0.07, "ωB97M-V": -0.38}, "agreement": "The slab's 4 methods with dispersion agree on the sign, and span 0.29 eV, or 138% of r²SCAN+rVV10's value. RPBE, without dispersion, has the opposite sign to r²SCAN+rVV10.", "zero_point_term_to_add_eV": {"r²SCAN+rVV10": 0.02}}, {"quantity": "reaction energy before anything leaves", "definition": "The energy of the path's end less that of the reactants apart.", "eV": {"r²SCAN+rVV10": -0.7, "HSE06-D3(BJ)": -0.85, "rev-vdW-DF2": -0.46, "RPBE": 0.3, "ωB97M-V": -0.93}, "agreement": "The slab's 4 methods with dispersion agree on the sign, and span 0.47 eV, or 67% of r²SCAN+rVV10's value. RPBE, without dispersion, has the opposite sign to r²SCAN+rVV10.", "zero_point_term_to_add_eV": {"r²SCAN+rVV10": 0.05}}, {"quantity": "desorption energy of what leaves", "definition": "The energy of the products apart less that of the path's end. It includes the surface's relaxation afterwards, and no barrier to it was searched for.", "eV": {"r²SCAN+rVV10": 0.5, "HSE06-D3(BJ)": 0.53, "rev-vdW-DF2": 0.37, "RPBE": -0.23, "ωB97M-V": 0.56}, "agreement": "The slab's 4 methods with dispersion agree on the sign, and span 0.19 eV, or 38% of r²SCAN+rVV10's value. RPBE, without dispersion, has the opposite sign to r²SCAN+rVV10.", "zero_point_term_to_add_eV": {"r²SCAN+rVV10": -0.03}}], "rate_constants": {"about": "log₁₀ of rates in s⁻¹ over one saddle at one site, by harmonic transition-state theory. Each takes its method's energies, and r²SCAN+rVV10's quantum vibrations of the atoms that the zero-point terms cover, with those under 50 cm⁻¹ raised to that. The spread is that of the methods with dispersion. It isn't the whole error, since tunnelling, other paths, anharmonic motion and the other atoms' entropy are left out. None is given where a barrier is too low for the theory, or from a molecule that the method binds by under 3kT. They haven't been checked against measurements, and aren't rates of growth or etching.", "tables": [{"of": "From the gas over the saddle. It's for a free site and an ideal gas at 1 Torr, and holds while adsorbed molecules mostly desorb again. None is given where they would mostly fill the site.", "rates": [{"celsius": 150, "log10_per_second": {"r²SCAN+rVV10": -10.3, "HSE06-D3(BJ)": -11.2, "rev-vdW-DF2": -10.9, "RPBE": -20.4, "ωB97M-V": -10.9}, "spread_in_decades": 0.9}, {"celsius": 250, "log10_per_second": {"r²SCAN+rVV10": -8.1, "HSE06-D3(BJ)": -8.8, "rev-vdW-DF2": -8.6, "RPBE": -16.3, "ωB97M-V": -8.6}, "spread_in_decades": 0.7}, {"celsius": 350, "log10_per_second": {"r²SCAN+rVV10": -6.6, "HSE06-D3(BJ)": -7.2, "rev-vdW-DF2": -7.0, "RPBE": -13.4, "ωB97M-V": -7.0}, "spread_in_decades": 0.6}]}, {"of": "From the path's start over the saddle. The molecule can desorb instead, so this doesn't rank gases by how readily they react.", "rates": [{"celsius": 150, "log10_per_second": {"r²SCAN+rVV10": -6.6, "HSE06-D3(BJ)": -7.7, "rev-vdW-DF2": -5.4, "RPBE": null, "ωB97M-V": -7.6}, "spread_in_decades": 2.3}, {"celsius": 250, "log10_per_second": {"r²SCAN+rVV10": -2.8, "HSE06-D3(BJ)": -3.8, "rev-vdW-DF2": -1.9, "RPBE": null, "ωB97M-V": -3.7}, "spread_in_decades": 1.9}, {"celsius": 350, "log10_per_second": {"r²SCAN+rVV10": -0.3, "HSE06-D3(BJ)": -1.1, "rev-vdW-DF2": 0.5, "RPBE": null, "ωB97M-V": -1.0}, "spread_in_decades": 1.6}]}, {"of": "Backwards from the path's end over the saddle. The molecule can desorb instead, so this doesn't rank gases by how readily they react.", "rates": [{"celsius": 150, "log10_per_second": {"r²SCAN+rVV10": -5.7, "HSE06-D3(BJ)": -8.3, "rev-vdW-DF2": -3.5, "RPBE": null, "ωB97M-V": -9.1}, "spread_in_decades": 5.6}, {"celsius": 250, "log10_per_second": {"r²SCAN+rVV10": -2.1, "HSE06-D3(BJ)": -4.2, "rev-vdW-DF2": -0.3, "RPBE": null, "ωB97M-V": -4.8}, "spread_in_decades": 4.5}, {"celsius": 350, "log10_per_second": {"r²SCAN+rVV10": 0.3, "HSE06-D3(BJ)": -1.5, "rev-vdW-DF2": 1.8, "RPBE": null, "ωB97M-V": -2.0}, "spread_in_decades": 3.8}]}]}, "states": {"about": "All of these are r²SCAN+rVV10's, unless a key names another method. An atom's number is its place in the cell, and a bonded neighbour is any atom within about 1.3 times the sum of the covalent radii, which at a saddle can be a mere contact. Energies count from the surface before the step, with any arriving gas far away. An imaginary wavenumber is from DFT's curvature along a direction that the optimiser's model gave, so its size is a lower limit. Stiff vibrations are the harmonic ones above 1300 cm⁻¹, of the atoms around the reacting bonds alone. A slab's gap and edges are those of the whole thin slab at its k-points, surface states and underside included, so they aren't the material's own. Where a molecule has no bound empty level, its LUMO is a state of its box. The dipole is the whole cell's, and is positive where its positive end is on top.", "in_order": [{"state": "the surface before the step", "is": "a minimum", "lengths_Å": {"F98–La7": 2.42, "F98–La27": 2.37}, "bonded_neighbours_Å": {"La7": "9 F at 2.37 to 2.97", "La27": "9 F at 2.37 to 2.97", "F98": "La27 2.37, La7 2.42"}, "bader_charges_e": {"La7": 2.39, "La27": 2.39, "F98": -0.79}, "gap_eV": {"r²SCAN+rVV10": 6.93, "HSE06-D3(BJ)": 9.03}, "band_edges_from_the_vacuum_eV": {"r²SCAN+rVV10": {"highest_filled": -8.97, "lowest_empty": -2.04}, "HSE06-D3(BJ)": {"highest_filled": -10.03, "lowest_empty": -1.0}}, "dipole_e_Å": 0.01}, {"state": "the arriving gas", "is": "a molecule of SOCl₂", "lengths_Å": {"S109–Cl112": 2.09}, "bonded_neighbours_Å": {"S109": "O110 1.44, Cl111 2.09, Cl112 2.09", "Cl112": "S109 2.09"}, "bader_charges_e": {"S109": 1.76, "Cl112": -0.27}, "homo_lumo_gap_eV": {"r²SCAN+rVV10": 4.44, "HSE06-D3(BJ)": 5.38}}, {"state": "the path's start", "is": "a minimum", "energy_eV": -0.76, "lengths_Å": {"Cl112–La27": 3.38, "S109–F98": 2.51, "S109–Cl112": 2.12, "F98–La7": 2.43, "F98–La27": 2.43}, "bonded_neighbours_Å": {"La7": "9 F at 2.38 to 2.86", "La27": "9 F at 2.41 to 2.94, Cl112 3.38", "F98": "La27 2.43, La7 2.43", "S109": "O110 1.45, Cl111 2.08, Cl112 2.12", "Cl112": "S109 2.12, La27 3.38"}, "bader_charges_e": {"La7": 2.39, "La27": 2.39, "F98": -0.79, "S109": 1.8, "Cl112": -0.27, "sum over the atoms from the gas": 0.0}, "gap_eV": {"r²SCAN+rVV10": 4.36, "HSE06-D3(BJ)": 5.37}, "dipole_e_Å": 0.16, "other_bonds_since_the_reactants": "La19–O110 formed"}, {"state": "the saddle", "is": "a saddle", "energy_eV": 0.88, "lengths_Å": {"Cl112–La27": 2.77, "S109–F98": 1.87, "S109–Cl112": 3.08, "F98–La7": 2.56, "F98–La27": 2.89}, "angles_deg": {"S109–Cl112–La27": 96, "F98–La27–Cl112": 60, "Cl112–S109–F98": 64, "La7–F98–S109": 125, "La27–F98–S109": 131}, "imaginary_wavenumber_per_cm": 220, "bonded_neighbours_Å": {"La7": "9 F at 2.35 to 2.66", "La27": "9 F at 2.39 to 2.95, Cl112 2.77", "F98": "S109 1.87, La7 2.56, La27 2.89", "S109": "O110 1.44, F98 1.87, Cl111 2.05", "Cl112": "La27 2.77"}, "bader_charges_e": {"La7": 2.39, "La27": 2.35, "F98": -0.65, "S109": 1.96, "Cl112": -0.66}, "gap_eV": {"r²SCAN+rVV10": 1.28, "HSE06-D3(BJ)": 2.11}, "dipole_e_Å": 0.08, "other_bonds_since_the_reactants": "La3–F94, La14–F96, La15–F99 and La19–O110 formed"}, {"state": "the path's end", "is": "a minimum", "energy_eV": -0.7, "lengths_Å": {"Cl112–La27": 2.87, "S109–F98": 1.6, "S109–Cl112": 4.16, "F98–La7": 6.28, "F98–La27": 7.19}, "bonded_neighbours_Å": {"La7": "8 F at 2.34 to 2.77, Cl112 3.06", "La27": "8 F at 2.40 to 3.00, Cl112 2.87", "F98": "S109 1.60", "S109": "O110 1.44, F98 1.60, Cl111 2.08", "Cl112": "La27 2.87, La7 3.06, La19 3.22"}, "bader_charges_e": {"La7": 2.37, "La27": 2.36, "F98": -0.68, "S109": 2.24, "Cl112": -0.74}, "gap_eV": {"r²SCAN+rVV10": 4.69, "HSE06-D3(BJ)": 5.72}, "dipole_e_Å": 0.01, "other_bonds_since_the_reactants": "La3–F94, La7–Cl112, La14–F96, La15–F99, La19–O110 and La19–Cl112 formed"}, {"state": "the surface after the step", "is": "a minimum", "lengths_Å": {"Cl112–La27": 2.92}, "bonded_neighbours_Å": {"La7": "8 F at 2.36 to 2.85, Cl112 3.07", "La27": "8 F at 2.42 to 2.82, Cl112 2.92", "Cl112": "La27 2.92, La7 3.07, La19 3.11"}, "bader_charges_e": {"La7": 2.37, "La27": 2.37, "Cl112": -0.75}, "gap_eV": {"r²SCAN+rVV10": 5.93, "HSE06-D3(BJ)": 7.69}, "band_edges_from_the_vacuum_eV": {"r²SCAN+rVV10": {"highest_filled": -8.2, "lowest_empty": -2.27}, "HSE06-D3(BJ)": {"highest_filled": -8.85, "lowest_empty": -1.16}}, "dipole_e_Å": -0.13, "other_bonds_since_the_reactants": "La7–Cl112 and La19–Cl112 formed"}, {"state": "the leaving gas", "is": "a molecule of SOClF", "lengths_Å": {"S109–F98": 1.61}, "stiff_vibrations_per_cm": [1301], "bonded_neighbours_Å": {"F98": "S109 1.61", "S109": "O110 1.43, F98 1.61, Cl111 2.09"}, "bader_charges_e": {"F98": -0.67, "S109": 2.21}, "homo_lumo_gap_eV": {"r²SCAN+rVV10": 5.14, "HSE06-D3(BJ)": 6.17}}]}, "structures": {"about": "Positions in Å of the reacting groups and the atoms that hold them, with the vacuum along +z. The minima and saddles are r²SCAN+rVV10's. The slab is periodic in its plane, so two bonded atoms may be printed a cell apart.", "the path's start": "La7 6.10 -1.13 14.43; La19 8.38 2.39 14.53; La27 4.06 2.28 14.47; F98 5.59 0.87 15.72; S109 6.44 1.75 17.91; O110 7.58 2.19 17.13; Cl111 6.89 2.28 19.87; Cl112 4.90 3.16 17.62", "the saddle": "La7 6.02 -1.25 14.40; La19 8.36 2.36 14.48; La27 4.01 2.41 14.58; F98 5.66 0.62 16.12; S109 6.75 0.94 17.61; O110 7.51 2.06 17.12; Cl111 6.18 1.39 19.53; Cl112 4.30 2.79 17.31", "the path's end": "La7 6.05 -1.17 14.47; La19 8.24 2.29 14.55; La27 3.97 2.45 14.45; F98 9.04 1.27 19.42; S109 9.61 1.26 17.92; O110 8.76 2.20 17.23; Cl111 11.38 2.25 18.40; Cl112 5.77 1.25 16.33"}, "notes_on_the_results": {"doubts": ["The highest saddle lies 1.1 eV above the top of the potential's best path. Either the potential is that far off here, or DFT has lost a lower route.", "The potential also found a route to the products apart with no saddle, whose top it puts at -0.2 eV, so the gas may be able to leave without crossing this one.", "DFT also converged a saddle 1.42 eV lower, on a proposed path that it didn't follow. That may belong to only a part of the step or lead to a poorer product, or the barrier may be that much lower."]}, "run_times": ["search for a molecule's low forms with the learned potential OrbMol-v2, 2 runs (4 atoms): 10 to 12 s each on 8 vCPUs (AMD EPYC).", "search for the step's paths with the learned potential PET-MAD and D3(BJ) (112 atoms): 8,224 s on 16 vCPUs (AMD EPYC).", "r²SCAN+rVV10 relaxation, with the learned potential PET-MAD choosing the steps, 9 runs (108 to 112 atoms): 36 to 397 s each on 16 vCPUs (AMD EPYC, Intel Xeon).", "r²SCAN+rVV10 single point, with a search for lower electronic states, 12 runs (108 to 112 atoms): 63 to 220 s each on 16 vCPUs (AMD EPYC, AMD EPYC 9755, Intel Xeon, Intel Xeon 6975P-C, Intel Xeon Platinum 8259CL).", "r²SCAN+rVV10 relaxation of a molecule in the DFT code, with the learned potential PET-MAD choosing the steps, 3 runs (4 atoms): 16 to 24 s each on 8 vCPUs (AMD EPYC, Intel Xeon).", "r²SCAN+rVV10 single point of a molecule in the DFT code, with a search for lower electronic states, 5 runs (4 atoms): 19 to 64 s each on 8 vCPUs (AMD EPYC, Intel Xeon).", "r²SCAN+rVV10 search for saddles and their ends in the DFT code, with the learned potential PET-MAD choosing the steps (112 atoms): 3,503 s on 16 vCPUs (Intel Xeon).", "rev-vdW-DF2 single point of a molecule in the DFT code, with a search for lower electronic states, 4 runs (4 atoms): 14 to 41 s each on 8 vCPUs (AMD EPYC, Intel Xeon).", "RPBE single point of a molecule in the DFT code, with a search for lower electronic states, 4 runs (4 atoms): 9 to 23 s each on 8 vCPUs (AMD EPYC, Intel Xeon).", "HSE06-D3(BJ) single point of a molecule in the DFT code, with a search for lower electronic states, 4 runs (4 atoms): 22 to 52 s each on 8 vCPUs (AMD EPYC, Intel Xeon).", "ωB97M-V single point of a molecule in the DFT code, with a search for lower electronic states, 4 runs (4 atoms): 43 to 164 s each on 8 vCPUs (AMD EPYC, Intel Xeon).", "rev-vdW-DF2 single point, with a search for lower electronic states, 3 runs (108 atoms): 46 to 99 s each on 16 vCPUs (AMD EPYC).", "RPBE single point, with a search for lower electronic states, 3 runs (108 atoms): 44 to 88 s each on 16 vCPUs (AMD EPYC).", "HSE06-D3(BJ) single point, with a search for lower electronic states, 2 runs (108 atoms): 15 to 19 s each on one H200.", "ωB97M-V single point, with a search for lower electronic states, 3 runs (108 atoms): 28 to 39 s each on one H200.", "rev-vdW-DF2 single points on 4 structures in the DFT code, with a search for lower electronic states (112 atoms): 204 s on 16 vCPUs (AMD EPYC).", "RPBE single points on 4 structures in the DFT code, with a search for lower electronic states (112 atoms): 402 s on 16 vCPUs (Intel Xeon).", "HSE06-D3(BJ) single points on 4 structures in the DFT code, with a search for lower electronic states (112 atoms): 77 s on one H100.", "ωB97M-V single points on 4 structures in the DFT code, with a search for lower electronic states (112 atoms): 145 s on one H100.", "r²SCAN+rVV10 force constants by finite differences in the DFT code, 5 runs (108 to 112 atoms): 241 to 728 s each on 16 vCPUs (AMD EPYC, Intel Xeon).", "r²SCAN+rVV10 force constants by finite differences in the DFT code, 2 runs (4 atoms): 74 to 140 s each on 8 vCPUs (AMD EPYC, Intel Xeon).", "search for bound states with the learned potential PET-MAD and D3(BJ) (112 atoms): 332 s on 16 vCPUs (Intel Xeon).", "HSE06-D3(BJ) single point, with a search for lower electronic states (108 atoms): 15 s on one H100.", "search for low forms with the learned potential PET-MAD and D3(BJ) (108 atoms): 1,321 s on 16 vCPUs (AMD EPYC).", "r²SCAN+rVV10 relaxation of a molecule in the DFT code, with the learned potential OrbMol-v2 choosing the steps, 2 runs (4 atoms): 31 to 32 s each on 16 vCPUs (AMD EPYC)."]}